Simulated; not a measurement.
{"formula": "Rb3SmTb2Te6", "space_group": "C2/m", "property": "effective masses", "method": {"name": "r²SCAN+rVV10 without spin–orbit coupling or phonons, as the bare bands' conductivity masses, averaged over each edge's carriers at 300 K", "program": "Our DFT code and BoltzTraP2 26.3.1", "known_error": "We have no test with 4f electrons in the core, and in our tests against HSE06 with spin–orbit coupling, r²SCAN's mean masses were 8% off for the electrons of 12 semiconductors and 13% off for the holes of nine, which were mostly too light."}, "notes": ["A carrier's mass is the harmonic mean over directions.", "The distance to the next band is the least at one k-point, among the states within 0.1 eV of the edge.", "Spin–orbit coupling on its heavy atoms can change the masses markedly.", "Real 4f levels, which are left out, can lie within the gap, and then take the place of a band edge.", "Spin–orbit coupling splits a degenerate valence top, and can make the holes' density-of-states mass lighter.", "Coordinates of k are in the reciprocal axes of the conventional cell.", "The remaining notes are on the crystal's structure and ground state.", "Sm and Tb are calculated as trivalent, with their 4f electrons held in the core, so those moments and levels are left out. Their PAW files are pslibrary's, regenerated with an added f projector that was set by agreement with VASP.", "Sm's empty 4f level may really lie below the conduction band, and narrow the gap.", "The gap in r²SCAN+rVV10 is typically 20 to 30% too narrow, by our tests.", "With spin–orbit coupling a gap in r²SCAN+rVV10 is usually too narrow, so it needn't be nearer the real one than the gap without.", "The ground state's values with spin–orbit coupling are our DFT code's without it, plus the changes that VASP finds in r²SCAN, since our DFT code can't add it with our PAW files that hold 4f electrons in the core."], "caution": "The crystal's structure or ground state is in some doubt; see the notes after the results.", "structure": {"cell": {"a": 7.818, "b": 13.541, "c": 8.832, "beta": 107.16}, "sites": [["Rb", "2a", 0, 0, 0], ["Rb", "4g", 0, 0.3346, 0], ["Sm", "2d", 0, 0.5, 0.5], ["Tb", "4h", 0, 0.1669, 0.5], ["Te", "4i", 0.2307, 0, 0.7031], ["Te", "8j", 0.2364, 0.3315, 0.7037]], "relaxed_in": "r²SCAN+rVV10", "starting_structure": "a calculated one from the Alexandria database"}, "values": {"electron_mass_mₑ": 0.48, "electron_masses_by_direction_mₑ": {"along a": 0.42, "along b": 0.42, "normal to the ab plane": 0.72}, "electron_density_of_states_mass_mₑ": 1.3, "effective_density_of_conduction_states_at_300_K_per_cm3": 3.8e+19, "conduction_bottom_at": "zone-boundary point k = (0, 1, 0)", "distance_to_the_next_conduction_band_eV": 0.21, "hole_mass_mₑ": 0.53, "hole_masses_by_direction_mₑ": {"along a": 0.38, "along b": 0.38, "normal to the ab plane": 2.5}, "hole_density_of_states_mass_mₑ": 1.0, "effective_density_of_valence_states_at_300_K_per_cm3": 2.7e+19, "valence_top_at": "Γ", "distance_to_the_next_valence_band_eV": 0.0}, "ground_state": {"method": "r²SCAN+rVV10", "program": "our DFT code", "energy_above_hull_meV_per_atom": 0, "magnetic_order_without_4f_moments": "none"}, "notes_on_the_results": {"notes": ["Two bands meet at the valence top, to within 5 meV.", "The remaining notes are on the crystal's structure and ground state.", "The ground state's band edges weren't searched for again with spin–orbit coupling, so its gap with that may be too wide."]}, "run_times": {"this_property": ["Our DFT code, r²SCAN+rVV10 single point with band energies, 6 runs (12 atoms, 3×3×3 k-mesh): from 13 s (bands at 42 k-points) to 42 s (bands at 320 k-points) on 16 vCPUs (Intel Xeon), summing to 3.1 min.", "BoltzTraP2, band interpolation and Boltzmann transport (12 atoms, 6 bands, 800 irreducible k-points): 21 s on 4 vCPUs (Intel Xeon).", "Together these used 50 vCPU-minutes."]}}